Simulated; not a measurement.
{"formula": "SrCu2CdF8", "space_group": "I-4", "property": "magnetic ground state among collinear orders", "method": {"name": "r²SCAN", "program": "dft", "known_error": "On insulators without a U in our tests, it told rightly whether a magnet has a net moment or is an antiferromagnet in 124 of 135, missed measured ordered moments by 0.4 μB on average, and gave an order to 9 of 22 that really have none. Its competing phases and elements may have used any of our builds. Put on one zero, their energies agreed within 0.13 meV per atom in nine of ten, but about one magnetic run in fifty ended in another state."}, "notes": ["The moments are spins alone, and a site's is that within a sphere whose radius is about 0.4 of its atom's shortest bond.", "A label such as Cu1 counts that element's sites, in the structure's order."], "caution": "Some of these results are doubtful; see the notes after them.", "values": {"magnetic_order": "ferrimagnetic", "kind_of_order_is_decided_in_this_method": true, "net_moment_μB_per_formula_unit": 0.0, "site_moments_μB": {"Cu1": 0.76, "Cu2": -0.76, "F1": 0.05, "F2": -0.05}, "list_of_orders": [{"order": "the ground state's order (spins opposed in all of the Cu1–Cu2 pairs at 3.81 Å, none of the Cu1–Cu1 pairs at 5.53 Å and none of the Cu2–Cu2 pairs at 5.53 Å)", "energy_meV_per_magnetic_atom": -1.1}, {"order": "spins opposed in 1/4 of the Cu1–Cu2 pairs at 3.81 Å, half of the Cu1–Cu1 pairs at 5.53 Å and half of the Cu2–Cu2 pairs at 5.53 Å", "energy_meV_per_magnetic_atom": -0.9}, {"order": "spins opposed in half of the Cu1–Cu2 pairs at 3.81 Å, all of the Cu1–Cu1 pairs at 5.53 Å and all of the Cu2–Cu2 pairs at 5.53 Å", "energy_meV_per_magnetic_atom": -0.7}, {"order": "parallel spins", "energy_meV_per_magnetic_atom": 0}]}, "structure": {"cell": {"a": 5.526, "c": 10.478}, "sites": [["Sr", "2a", 0, 0, 0], ["Cu", "2b", 0, 0, 0.5], ["Cu", "2c", 0, 0.5, 0.25], ["Cd", "2d", 0, 0.5, 0.75], ["F", "8g", 0.1274, 0.2964, 0.5588], ["F", "8g", 0.1586, 0.7868, 0.1977]], "relaxed_in": "r²SCAN", "starting_structure": "a calculated one from the Alexandria database"}, "ground_state": {"method": "r²SCAN", "program": "dft", "energy_above_hull_meV_per_atom": 82}, "notes_on_the_results": {"notes": ["By their coarse meshes of k-points, the list's energies can be several meV off.", "Its opposed Cu moments are equal, as in an antiferromagnet, and it counts as ferrimagnetic only because no symmetry relates their sites. Spins are opposed in all of the Cu1–Cu2 pairs at 3.81 Å.", "This is the lowest state found from eight collinear starts. The list's distances and energies, per Cu, are from rougher runs with fewer k-points, on the structure relaxed from parallel spins. With the full k-points, and relaxed only where that promised a gain, this state lies 1.1 meV per Cu below parallel spins. Relaxing this order promised next to no gain, so its structure is the one to which the parallel start relaxed. The list leaves out further states, from −0.6 up.", "Without a U, the gap in r²SCAN of a compound with moments on an open d shell can be several times too narrow."]}}